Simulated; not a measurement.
{"material": "NiAl(110) on NiSi(111) (MnP structure)", "family": "metal films on silicides and a germanide", "design": {"metal": "NiAl(110)", "substrate": "NiSi(111)"}, "interface": "NiAl(110) on NiSi(111) (MnP structure)", "metal_structure": "caesium chloride", "model": "A clean film on a clean face, at 0 K. It is strained to a common cell with at least six of its atoms to a layer, and never to a smaller one or a multiple of that, even where the two lattices match, so it usually meets the face at many different sites. The work of adhesion is the work to part them, or twice the metal's surface energy if that is less. The contact angle follows from it by the Young–Dupré equation.", "method": "r²SCAN+rVV10 with PAW at 450 eV, in the DFT code. The learned potential PET-MAD searched for the face's reconstruction and the film's placing, and DFT relaxed the lowest that it found, with the ceramic's lower half held and the film's outer layers rigid. There is no dipole correction. Each material's crystal and surface energy, and an insulator's band edges, were calculated once beforehand, and aren't among this design's timed runs.", "check_against_measurements": {"summary": "No measurement of wetting was found for these crystals, so the values are unchecked. On insulating oxides and halides, the same method's changes were 0.73 J/m² off, against 0.84 for predicting none.", "properties": {}}, "known_limit": "The work to part is the strained film's, while the metal's surface energy is the unstrained one. The contact angle, the cap on the work of adhesion and any interface energy therefore mix the two, and may be biased where the strain changes the film's area by over 5%, as it does in this cell. The size of that bias wasn't calculated.", "warnings": ["The film is perfectly ordered, and none of its elements is let gather at a face. Its contact angle is only formal."], "work_of_adhesion_J_per_m2": 3.04, "work_to_part_J_per_m2": 3.04, "work_to_part_before_sides_relax_J_per_m2": 3.73, "work_to_part_by_PET_MAD_J_per_m2": 2.54, "given_back_as_sides_relax_J_per_m2": {"film": 0.54, "ceramic": 0.16}, "contact_angle_degrees": 59, "metal_surface_energy_J_per_m2": 2.0, "ceramic_surface_energy_mean_of_both_faces_J_per_m2": 2.08, "first_layer_above_highest_ceramic_atom_angstrom": 1.61, "first_layer_to_nearest_ceramic_atom": {"Al–Ni": {"least_angstrom": 2.22, "mean_angstrom": 2.54, "film_atoms": 9, "film_atoms_near_the_least": 5, "near_means_within_angstrom": 0.35}, "Al–Si": {"least_angstrom": 2.51, "mean_angstrom": 2.61, "film_atoms": 9, "film_atoms_near_the_least": 9, "near_means_within_angstrom": 0.35}, "Ni–Ni": {"least_angstrom": 2.3, "mean_angstrom": 2.72, "film_atoms": 9, "film_atoms_near_the_least": 6, "near_means_within_angstrom": 0.35}, "Ni–Si": {"least_angstrom": 2.23, "mean_angstrom": 2.45, "film_atoms": 9, "film_atoms_near_the_least": 7, "near_means_within_angstrom": 0.35}}, "in_the_top_angstrom_of_a_cell_of_the_bare_face": "3 Ni and 4 Si", "area_angstrom2": 113.7, "film_principal_strains": [0.0661, 0.0263], "angle_as_laid_between_film_shortest_in_plane_bond_and_face_shortest_repeat_degrees": 42.8, "k_mesh": [3, 2, 1], "crystals": ["NiSi is indexed in Pnma, with a = 5.106 Å, b = 3.337 Å, c = 5.549 Å, as DFT relaxed it. It started from the Crystallography Open Database's entry 2300558, which PET-MAD relaxed first.", "NiAl is indexed in Pm-3m, with a = 2.857 Å, as DFT relaxed it. It started from the Crystallography Open Database's entry 9008802, which PET-MAD relaxed first."], "structure_relaxed_by_PET_MAD": {"cell_angstrom": [[-7.925, 6.212, 0.0], [-10.375, -6.212, 0.0], [0.0, 0.0, 27.536]], "elements": ["Ni", "Ni", "Ni", "Si", "Si", "Si", "Ni", "Ni", "Ni", "Si", "Si", "Si", "Si", "Si", "Si", "Ni", "Ni", "Ni", "Si", "Si", "Si", "Ni", "Ni", "Ni", "Ni", "Ni", "Ni", "Si", "Si", "Si", "Ni", "Ni", "Ni", "Si", "Si", "Si", "Si", "Si", "Si", "Ni", "Ni", "Ni", "Si", "Si", "Si", "Ni", "Ni", "Ni", "Ni", "Ni", "Ni", "Si", "Si", "Si", "Ni", "Ni", "Ni", "Si", "Si", "Si", "Si", "Si", "Si", "Ni", "Ni", "Ni", "Si", "Si", "Si", "Ni", "Ni", "Ni", "Ni", "Ni", "Ni", "Si", "Si", "Si", "Ni", "Ni", "Ni", "Si", "Si", "Si", "Si", "Si", "Si", "Ni", "Ni", "Ni", "Si", "Si", "Si", "Ni", "Ni", "Ni", "Al", "Al", "Al", "Al", "Al", "Al", "Al", "Al", "Al", "Ni", "Ni", "Ni", "Ni", "Ni", "Ni", "Ni", "Ni", "Ni", "Al", "Al", "Al", "Al", "Al", "Al", "Al", "Al", "Al", "Ni", "Ni", "Ni", "Ni", "Ni", "Ni", "Ni", "Ni", "Ni", "Al", "Al", "Al", "Al", "Al", "Al", "Al", "Al", "Al", "Ni", "Ni", "Ni", "Ni", "Ni", "Ni", "Ni", "Ni", "Ni", "Al", "Al", "Al", "Al", "Al", "Al", "Al", "Al", "Al", "Ni", "Ni", "Ni", "Ni", "Ni", "Ni", "Ni", "Ni", "Ni"], "positions_angstrom": [[-9.662, 3.434, 5.5], [-13.936, -2.779, 5.5], [-7.837, -2.779, 5.5], [-11.825, 2.966, 5.784], [-5.725, 2.966, 5.784], [-9.999, -3.246, 5.784], [-5.587, -1.669, 6.157], [-7.412, 4.543, 6.157], [-11.687, -1.669, 6.157], [-4.024, -0.013, 6.136], [-16.223, -0.013, 6.136], [-10.124, -0.013, 6.136], [-1.659, -0.665, 6.048], [-13.859, -0.665, 6.048], [-7.759, -0.665, 6.048], [-12.299, 0.843, 6.418], [-6.199, 0.843, 6.418], [-10.474, -5.369, 6.418], [-8.008, 2.265, 6.472], [-12.283, -3.947, 6.472], [-14.108, 2.265, 6.472], [-10.217, 1.948, 7.347], [-4.117, 1.948, 7.347], [-8.392, -4.264, 7.347], [-3.238, -1.781, 7.529], [-15.438, -1.781, 7.529], [-9.338, -1.781, 7.529], [-7.3, 4.106, 8.31], [-11.575, -2.106, 8.31], [-5.475, -2.106, 8.31], [-1.101, -0.59, 8.47], [-13.301, -0.59, 8.47], [-7.201, -0.59, 8.47], [-11.899, 1.17, 8.656], [-5.799, 1.17, 8.656], [-10.074, -5.042, 8.656], [-9.448, 0.187, 8.691], [-3.348, 0.187, 8.691], [-15.548, 0.187, 8.691], [-8.039, 1.95, 8.837], [-12.314, -4.263, 8.837], [-14.139, 1.95, 8.837], [-9.758, 3.48, 9.061], [-14.032, -2.732, 9.061], [-7.932, -2.732, 9.061], [-11.998, 3.158, 9.784], [-5.898, 3.158, 9.784], [-10.173, -3.054, 9.784], [-5.052, -0.587, 10.073], [-17.275, -0.559, 10.102], [-11.163, -0.57, 10.071], [-9.134, 5.273, 10.787], [-13.393, -0.862, 10.781], [-7.286, -0.86, 10.783], [-9.005, 0.665, 10.923], [-2.917, 0.624, 10.954], [-15.1, 0.658, 10.996], [-7.605, 2.442, 11.155], [-11.882, -3.829, 11.105], [-13.71, 2.447, 11.153], [-11.246, 1.435, 11.213], [-5.17, 1.416, 11.168], [-9.371, -4.761, 11.204], [-9.838, 3.158, 11.374], [-14.139, -3.04, 11.332], [-8.012, -3.012, 11.382], [-3.682, -1.565, 11.592], [-15.867, -1.516, 11.561], [-9.756, -1.51, 11.557], [-7.784, 4.332, 12.451], [-12.008, -1.854, 12.322], [-5.962, -1.815, 12.395], [-6.873, 0.716, 12.498], [-11.031, -5.61, 12.392], [-12.939, 0.719, 12.522], [-9.124, 0.428, 13.16], [-3.026, 0.387, 13.215], [-15.124, 0.362, 13.362], [-10.836, 1.873, 13.569], [-4.765, 1.841, 13.402], [-9.009, -4.445, 13.646], [-9.277, 3.398, 14.073], [-13.591, -2.831, 13.63], [-7.561, -2.791, 13.868], [-6.888, 2.575, 13.977], [-11.243, -3.715, 13.593], [-13.034, 2.659, 13.743], [-3.708, -1.808, 13.875], [-15.764, -1.886, 13.791], [-9.799, -1.931, 13.811], [-5.422, -0.206, 14.125], [-17.502, -0.395, 14.073], [-11.392, -0.308, 13.997], [-9.369, 5.651, 14.406], [-13.485, -0.763, 14.417], [-7.629, -0.667, 14.33], [-17.654, 6.854, 15.94], [-12.772, 1.235, 15.994], [-15.711, 1.958, 16.022], [-16.497, -2.099, 16.145], [-18.547, 2.767, 16.026], [-19.279, -1.521, 16.356], [-21.551, 3.689, 16.141], [-11.542, 5.657, 16.012], [-14.765, 6.24, 16.315], [-7.915, 2.38, 16.073], [-10.791, 3.025, 15.973], [-13.88, 3.688, 15.691], [-14.824, -0.316, 16.258], [-16.62, 4.392, 16.164], [-17.579, 0.31, 16.205], [-19.468, 5.198, 16.154], [-20.777, 1.72, 15.072], [-23.311, 1.622, 16.0], [-9.427, 2.694, 18.062], [-12.323, 3.412, 17.945], [-15.163, 4.085, 18.036], [-16.107, 0.008, 18.137], [-18.1, 4.819, 18.07], [-19.046, 0.709, 18.053], [-13.138, -0.668, 18.06], [-21.836, 1.414, 17.967], [-24.746, 2.053, 18.063], [-16.313, 6.593, 18.074], [-11.28, 1.035, 17.981], [-14.17, 1.7, 18.017], [-22.931, 3.784, 18.084], [-17.133, 2.4, 18.012], [-17.881, -1.795, 18.152], [-20.014, 3.162, 18.026], [-20.866, -1.126, 18.129], [-13.21, 5.819, 18.048], [-17.729, 6.895, 20.016], [-12.718, 1.373, 20.016], [-15.632, 2.063, 20.016], [-16.448, -2.078, 20.016], [-18.546, 2.753, 20.016], [-19.362, -1.388, 20.016], [-21.46, 3.444, 20.016], [-11.901, 5.514, 20.016], [-14.815, 6.205, 20.016], [-7.939, 2.408, 20.016], [-10.853, 3.099, 20.016], [-13.766, 3.789, 20.016], [-14.583, -0.353, 20.016], [-16.68, 4.479, 20.016], [-17.497, 0.338, 20.016], [-19.594, 5.169, 20.016], [-20.411, 1.028, 20.016], [-23.325, 1.718, 20.016], [-9.396, 2.754, 22.036], [-12.31, 3.444, 22.036], [-15.223, 4.134, 22.036], [-16.04, -0.008, 22.036], [-18.137, 4.824, 22.036], [-18.954, 0.683, 22.036], [-13.126, -0.698, 22.036], [-21.868, 1.373, 22.036], [-24.782, 2.063, 22.036], [-16.272, 6.55, 22.036], [-11.261, 1.028, 22.036], [-14.175, 1.718, 22.036], [-22.916, 3.789, 22.036], [-17.089, 2.408, 22.036], [-17.905, -1.733, 22.036], [-20.002, 3.098, 22.036], [-20.819, -1.043, 22.036], [-13.358, 5.86, 22.036]]}, "structure_relaxed_by_DFT": {"cell_angstrom": [[-7.925, 6.212, 0.0], [-10.375, -6.212, 0.0], [0.0, 0.0, 27.536]], "elements": ["Ni", "Ni", "Ni", "Si", "Si", "Si", "Ni", "Ni", "Ni", "Si", "Si", "Si", "Si", "Si", "Si", "Ni", "Ni", "Ni", "Si", "Si", "Si", "Ni", "Ni", "Ni", "Ni", "Ni", "Ni", "Si", "Si", "Si", "Ni", "Ni", "Ni", "Si", "Si", "Si", "Si", "Si", "Si", "Ni", "Ni", "Ni", "Si", "Si", "Si", "Ni", "Ni", "Ni", "Ni", "Ni", "Ni", "Si", "Si", "Si", "Ni", "Ni", "Ni", "Si", "Si", "Si", "Si", "Si", "Si", "Ni", "Ni", "Ni", "Si", "Si", "Si", "Ni", "Ni", "Ni", "Ni", "Ni", "Ni", "Si", "Si", "Si", "Ni", "Ni", "Ni", "Si", "Si", "Si", "Si", "Si", "Si", "Ni", "Ni", "Ni", "Si", "Si", "Si", "Ni", "Ni", "Ni", "Al", "Al", "Al", "Al", "Al", "Al", "Al", "Al", "Al", "Ni", "Ni", "Ni", "Ni", "Ni", "Ni", "Ni", "Ni", "Ni", "Al", "Al", "Al", "Al", "Al", "Al", "Al", "Al", "Al", "Ni", "Ni", "Ni", "Ni", "Ni", "Ni", "Ni", "Ni", "Ni", "Al", "Al", "Al", "Al", "Al", "Al", "Al", "Al", "Al", "Ni", "Ni", "Ni", "Ni", "Ni", "Ni", "Ni", "Ni", "Ni", "Al", "Al", "Al", "Al", "Al", "Al", "Al", "Al", "Al", "Ni", "Ni", "Ni", "Ni", "Ni", "Ni", "Ni", "Ni", "Ni"], "positions_angstrom": [[-9.662, 3.434, 5.5], [-13.936, -2.779, 5.5], [-7.837, -2.779, 5.5], [-11.825, 2.966, 5.784], [-5.725, 2.966, 5.784], [-9.999, -3.246, 5.784], [-5.587, -1.669, 6.157], [-7.412, 4.543, 6.157], [-11.687, -1.669, 6.157], [-4.024, -0.013, 6.136], [-16.223, -0.013, 6.136], [-10.124, -0.013, 6.136], [-1.659, -0.665, 6.048], [-13.859, -0.665, 6.048], [-7.759, -0.665, 6.048], [-12.299, 0.843, 6.418], [-6.199, 0.843, 6.418], [-10.474, -5.369, 6.418], [-8.008, 2.265, 6.472], [-12.283, -3.947, 6.472], [-14.108, 2.265, 6.472], [-10.217, 1.948, 7.347], [-4.117, 1.948, 7.347], [-8.392, -4.264, 7.347], [-3.238, -1.781, 7.529], [-15.438, -1.781, 7.529], [-9.338, -1.781, 7.529], [-7.3, 4.106, 8.31], [-11.575, -2.106, 8.31], [-5.475, -2.106, 8.31], [-1.101, -0.59, 8.47], [-13.301, -0.59, 8.47], [-7.201, -0.59, 8.47], [-11.899, 1.17, 8.656], [-5.799, 1.17, 8.656], [-10.074, -5.042, 8.656], [-9.448, 0.187, 8.691], [-3.348, 0.187, 8.691], [-15.548, 0.187, 8.691], [-8.039, 1.95, 8.837], [-12.314, -4.263, 8.837], [-14.139, 1.95, 8.837], [-9.758, 3.48, 9.061], [-14.032, -2.732, 9.061], [-7.932, -2.732, 9.061], [-11.998, 3.158, 9.784], [-5.898, 3.158, 9.784], [-10.173, -3.054, 9.784], [-5.047, -0.594, 10.06], [-17.271, -0.567, 10.082], [-11.157, -0.58, 10.07], [-9.136, 5.275, 10.784], [-13.396, -0.866, 10.777], [-7.276, -0.884, 10.784], [-8.994, 0.648, 10.925], [-2.92, 0.627, 10.943], [-15.097, 0.658, 10.992], [-7.603, 2.444, 11.161], [-11.885, -3.82, 11.102], [-13.703, 2.441, 11.153], [-11.247, 1.426, 11.193], [-5.18, 1.405, 11.149], [-9.38, -4.771, 11.188], [-9.843, 3.152, 11.367], [-14.146, -3.049, 11.319], [-8.011, -3.027, 11.386], [-3.674, -1.562, 11.578], [-15.873, -1.516, 11.546], [-9.752, -1.527, 11.547], [-7.799, 4.337, 12.431], [-12.013, -1.841, 12.322], [-5.947, -1.825, 12.403], [-6.873, 0.706, 12.475], [-11.047, -5.597, 12.391], [-12.935, 0.709, 12.511], [-9.12, 0.393, 13.16], [-3.049, 0.36, 13.2], [-15.139, 0.328, 13.352], [-10.833, 1.838, 13.534], [-4.777, 1.835, 13.369], [-9.0, -4.444, 13.601], [-9.3, 3.378, 14.06], [-13.62, -2.837, 13.608], [-7.555, -2.806, 13.868], [-6.906, 2.583, 13.928], [-11.249, -3.706, 13.59], [-13.001, 2.649, 13.727], [-3.698, -1.821, 13.851], [-15.795, -1.886, 13.762], [-9.795, -1.938, 13.78], [-5.412, -0.194, 14.132], [-17.527, -0.383, 14.044], [-11.385, -0.326, 13.997], [-9.387, 5.628, 14.372], [-13.479, -0.784, 14.375], [-7.604, -0.696, 14.288], [-17.685, 6.838, 15.916], [-12.792, 1.2, 15.957], [-15.721, 1.924, 15.976], [-16.519, -2.145, 16.095], [-18.552, 2.737, 16.01], [-19.291, -1.566, 16.308], [-21.548, 3.67, 16.103], [-11.528, 5.627, 15.981], [-14.776, 6.199, 16.288], [-7.945, 2.337, 16.006], [-10.868, 3.003, 15.924], [-13.846, 3.637, 15.631], [-14.867, -0.357, 16.166], [-16.609, 4.358, 16.105], [-17.584, 0.271, 16.174], [-19.477, 5.169, 16.134], [-20.792, 1.7, 15.023], [-23.317, 1.551, 15.933], [-9.445, 2.677, 17.994], [-12.345, 3.402, 17.878], [-15.162, 4.071, 17.972], [-16.102, -0.01, 18.073], [-18.092, 4.802, 18.008], [-19.052, 0.691, 17.987], [-13.159, -0.676, 17.994], [-21.836, 1.415, 17.897], [-24.752, 2.031, 17.99], [-16.343, 6.59, 18.006], [-11.296, 1.017, 17.935], [-14.182, 1.68, 17.947], [-22.949, 3.778, 18.026], [-17.122, 2.38, 17.955], [-17.889, -1.812, 18.099], [-20.014, 3.16, 17.972], [-20.872, -1.161, 18.08], [-13.195, 5.829, 18.003], [-17.732, 6.892, 19.944], [-12.72, 1.37, 19.944], [-15.634, 2.061, 19.944], [-16.451, -2.081, 19.944], [-18.548, 2.751, 19.944], [-19.365, -1.39, 19.944], [-21.462, 3.441, 19.944], [-11.904, 5.512, 19.944], [-14.818, 6.202, 19.944], [-7.941, 2.406, 19.944], [-10.855, 3.096, 19.944], [-13.769, 3.786, 19.944], [-14.586, -0.355, 19.944], [-16.683, 4.477, 19.944], [-17.5, 0.335, 19.944], [-19.597, 5.167, 19.944], [-20.413, 1.025, 19.944], [-23.327, 1.716, 19.944], [-9.398, 2.751, 21.964], [-12.312, 3.441, 21.964], [-15.226, 4.132, 21.964], [-16.042, -0.01, 21.964], [-18.14, 4.822, 21.964], [-18.956, 0.68, 21.964], [-13.129, -0.7, 21.964], [-21.87, 1.371, 21.964], [-24.784, 2.061, 21.964], [-16.275, 6.547, 21.964], [-11.264, 1.025, 21.964], [-14.177, 1.716, 21.964], [-22.919, 3.786, 21.964], [-17.091, 2.406, 21.964], [-17.908, -1.736, 21.964], [-20.005, 3.096, 21.964], [-20.822, -1.045, 21.964], [-13.361, 5.857, 21.964]]}, "run_times": ["search of a film's placings with PET-MAD (168 atoms): 175 s on 16 vCPUs (AMD EPYC).", "r²SCAN+rVV10 relaxation of a slab, 5 runs (72 to 168 atoms): 82 to 1,032 s each on 16 vCPUs (AMD EPYC, Intel Xeon)."]}